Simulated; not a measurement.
{"formula": "MnNiSb2", "space_group": "P-3m1", "property": "Bader charges", "method": {"name": "r²SCAN, with Bader's analysis of the density", "program": "our DFT code", "known_error": "In our tests on over 100 crystals, our DFT code's and VASP's mean charges of an element differed by 0.01 e in the median, and by about 0.3 e at most, in perchlorates, where our DFT code's match a calculation with all the electrons."}, "notes": ["A Bader charge is not an oxidation state: in a salt it's usually smaller, and in an alloy it also counts how the atoms share the space.", "Our own script averages the atoms' charges, and gives any maximum of the density on a bond between two like atoms of a non-metal or metalloid to those atoms.", "Electrons between the atoms, as in an electride, count as an atom's unless the density has a maximum there.", "The values leave out spin–orbit coupling.", "The remaining notes are on the crystal's structure and ground state.", "r²SCAN can give a metal moments that are too large, or that the real one lacks, and can choose the wrong order."], "values": {"mean_charges_e": {"Mn": 0.67, "Ni": -0.25, "Sb": -0.21}, "mean_basin_volumes_Å3": {"Mn": 13.2, "Ni": 13.4, "Sb": 25.3}}, "structure": {"cell": {"a": 4.053, "c": 5.421}, "sites": [["Mn", "1a", 0, 0, 0], ["Ni", "1b", 0, 0, 0.5], ["Sb", "2d", "1/3", "2/3", 0.2776]], "relaxed_in": "r²SCAN", "starting_structure": "a calculated one from the Materials Project"}, "ground_state": {"method": "r²SCAN", "program": "our DFT code", "energy_above_hull_meV_per_atom": 74, "magnetic_order": "antiferromagnetic"}, "run_times": {"this_property": ["Our DFT code, r²SCAN single point with Bader charges (8 atoms, 576 k-points, spin-polarised): 78 s on 4 vCPUs (Intel Xeon)."]}}